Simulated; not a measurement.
{"formula": "La2Cu7Al12", "space_group": "P-3", "property": "plasma frequency and Fermi velocity", "method": {"name": "r²SCAN", "program": "The DFT code and BoltzTraP2 26.3.1", "known_error": "In our tests on 28 metals, its plasma frequencies missed the measured ones by 13% in the median and were mostly too high, most of all in the magnets Fe and FeSn, at 1.7 and 2.6 times the measured."}, "notes": ["BoltzTraP2 interpolated the bands from 2146 irreducible k-points. The sums over the Fermi surface are at 300 K, without spin–orbit coupling. The plasma frequency is Drude's, unscreened. All electrons are taken to have one mean free path λ, which isn't calculated. Correlations that make electrons heavier are left out."], "structure": {"cell": {"a": 10.02, "c": 4.011}, "sites": [["La", "2d", "1/3", "2/3", 0.2408], ["Cu", "1a", 0, 0, 0], ["Cu", "6g", 0.111, 0.4045, 0.7433], ["Al", "6g", 0.0515, 0.6199, 0.7486], ["Al", "6g", 0.1192, 0.8537, 0.2423]], "relaxed_in": "r²SCAN", "starting_structure": "a calculated one from the Alexandria database"}, "values": {"plasma_frequency_eV": 3.98, "rms_fermi_velocity_1e5_m_per_s": 5.74, "resistivity_times_mean_free_path_1e-16_ohm_m2": 19.5, "lowest_plasma_frequency_eV": 3.26, "highest_plasma_frequency_eV": 5.11, "resistivity_times_mean_free_path_along_best_axis_1e-16_ohm_m2": 12.7, "resistivity_times_mean_free_path_along_worst_axis_1e-16_ohm_m2": 26.8}, "ground_state": {"method": "r²SCAN", "program": "dft", "energy_above_hull_meV_per_atom": 62, "magnetic_order": "none"}, "notes_on_the_results": {"notes": ["The plasma frequency is 3.26 eV in the ab plane and 5.11 along c, with a root mean square of 3.98. On their own k-mesh, these sums have 0.30 states per eV and atom at the Fermi level.", "The resistivity times λ is 26.8 × 10⁻¹⁶ Ω m² in the ab plane and 12.7 along c, with a harmonic mean of 19.5."]}, "run_times": {"this_property": ["r²SCAN single point with band energies, 12 runs (21 atoms, 144 k-points): from 16 s (bands at 55 k-points) to 56 s (bands at 715 k-points) on 16 vCPUs, summing to 7.9 min.", "BoltzTraP2, band interpolation and Boltzmann transport, 5 runs (21 atoms): from 4 s (9 bands, 55 irreducible k-points) to 26 s (10 bands, 2,146 irreducible k-points) on 4 vCPUs (AMD EPYC), summing to 48 s.", "Together these used 2.2 vCPU-hours."]}}